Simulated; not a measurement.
{"title": "I* + H* → HI(g), at facing atoms of two dimer rows (Si–I and Ge–H) on otherwise H-covered Si(001)-2×1", "sort": "recombinative desorption", "process": "epitaxy on Si from the vapour, or its doping, pretreatment or contamination", "equation": "I* + H* → HI(g)", "surface": "H-covered Si(001)-2×1: rows of dimers, eight to a cell. Each dangling bond bears H, except at the reacting site. The site is facing atoms of two dimer rows (Si and Ge), of which the first bears I and the second H. In the equation, * marks a group on the surface.", "series": [{"series": "recombinative desorption, as the reaction changes (crystal: Si; face: (001)-2×1; cover of the other sites: H; site: facing atoms of two dimer rows; site's atoms: Si and Ge)", "what_changes": "the reaction", "here": "I* + H* → HI(g), at facing atoms of two dimer rows (Si–I and Ge–H)"}, {"series": "recombinative desorption, as the site changes (reaction: I* + H* → HI(g); crystal: Si; face: (001)-2×1; cover of the other sites: H; site's atoms: Si and Ge)", "what_changes": "the site", "here": "at facing atoms of two dimer rows (Si–I and Ge–H)"}, {"series": "recombinative desorption, as the site's atoms change (reaction: I* + H* → HI(g); crystal: Si; face: (001)-2×1; cover of the other sites: H; site: facing atoms of two dimer rows)", "what_changes": "the site's atoms", "here": "at facing atoms of two dimer rows (Si–I and Ge–H)"}, {"series": "recombinative desorption, as the cover of the other sites changes (reaction: I* + H* → HI(g); crystal: Si; face: (001)-2×1; at facing atoms of two dimer rows (Si–I and Ge–H))", "what_changes": "the cover of the other sites", "here": "H"}], "method": {"slab": "The slab has 7 atomic layers, and was built at the bulk's r²SCAN+rVV10 lattice constants. Its lowest two layers are held, as is the underside's ending of H. The top's reconstruction and cover were chosen, and weren't tested against others. For this record DFT relaxed all but the 64 held atoms of the slab's 160 (GeSi₁₁₁H₄₇I), in a periodic cell of 15.37 by 15.37 Å at 90° (2.36 nm²) that is 25 Å high.", "dft": "Plane-wave PAW DFT in our DFT code, with a cutoff of 510 eV (around which the plane waves fade out), the single k-point (0.25, 0.25), Gaussian smearing of 0.02 eV and a dipole correction. Each gas is one molecule in a box, at the same cutoff. Structures were converged on r²SCAN+rVV10's own forces, to 0.03 eV/Å unless a doubt says otherwise, by our optimiser, in which a learned potential only chooses the next point. Each energy is then a single point with a search for lower electronic states, magnetic ones included. The values in HSE06-D3(BJ), rev-vdW-DF2 and RPBE are such single points on r²SCAN+rVV10's structures, and not those methods' own minima or saddles. RPBE has no dispersion term, so can put a state that dispersion binds, as it does a large adsorbed molecule, far too high.", "search": "Paths were searched with the potential PET-MAD (PET-MAD-S 1.6, learned from r²SCAN without spin), with D3(BJ) added. From 1 choice of reacting atoms it relaxed 80 poses with the bonds half made, tried to climb from 1 of them to saddles, and drove the bonds from 10 other starts, and found 10 paths, repeats included. One of the lowest paths was then tried in DFT. A lower path, or another reaction altogether, may exist.", "zero_point_terms": "They are harmonic, from the vibrations of 12 atoms at and around the reacting bonds, with all the others held. Each is for r²SCAN+rVV10's own states, and needn't suit a method whose value is between others.", "warnings": "The optimiser's points go through the program's interface for dynamics, which can warn of a trajectory's energy whenever the search jumps to an unrelated structure. A real change of electronic state at a given structure shows against its single point, and is then listed as a doubt."}, "known_errors": ["This sort of step missed our check against measurements. Against 6 measured barriers to the desorption of H₂ from Si, Ge and diamond, and of HCl and HBr from Ge, with zero-point terms added and the lowest of our mechanisms for each, r²SCAN+rVV10 was off by 0.33 eV on average (15% of their mean size), and too high in 4. On the same structures the error was 0.34 eV (15%) in HSE06-D3(BJ), 0.43 eV (19%) in rev-vdW-DF2, 0.49 eV (21%) in RPBE. Of 8 differences over 0.3 eV between those cases, r²SCAN+rVV10 had the right sign in 8, and was off by 0.63 eV (39%) on average. Most of the references rest on desorption peaks with an assumed prefactor, and are uncertain by about 15%. The largest misses, on diamond, are each for one mechanism. ", "In 94 random steps of this kind, a second search with two to four times the tries found a path more than 0.1 eV lower, or one with no barrier, in 6, where barriers averaged 1.0 eV. Six slower ones hadn't ended, and neither search can find a mechanism that wasn't among its routes.", "On our structures, mostly of non-metals, VASP's single points repeated 133 of r²SCAN+rVV10's barriers to 0.008 eV on average (1% of their mean size), and 159 reaction energies to 0.012 eV (1%). A finer k-mesh moved such values by under 0.01 eV on average (under 1%), and by 0.17 eV at most.", "Energies are electronic ones, extrapolated to no smearing, with no zero-point, thermal or entropy terms and no spin–orbit coupling. They hold for this slab and coverage, and the slab's size wasn't varied for this case."], "doubts": ["Some of these results are doubtful; see the notes after them."], "reacting_bonds": {"site_and_mechanism": "the two groups join and leave", "bonds_to_form": ["I159–H160"], "bonds_to_break": ["Ge10–H160"], "bonds_free_to_break_or_stay": ["Si11–I159"]}, "outcome": "No saddle was found, and the barrier is unknown. A rough scan of the bonds' lengths rose 0.16 eV above both the path's start and the products apart.", "values": [{"quantity": "barrier", "definition": "No saddle was found, in r²SCAN+rVV10. The other methods didn't test that.", "eV": null}, {"quantity": "reaction energy", "definition": "The energy of the products apart less that of the surface before the step. It's negative where the step releases energy. The surface after is the lowest of 3 relaxed forms.", "eV": {"r²SCAN+rVV10": 3.02, "HSE06-D3(BJ)": 3.14, "rev-vdW-DF2": 2.93, "RPBE": 2.49}, "agreement": "The slab's 3 methods with dispersion agree on the sign, and span 0.21 eV, or 7% of r²SCAN+rVV10's value. RPBE, without dispersion, has the same sign as r²SCAN+rVV10.", "zero_point_term_to_add_eV": {"r²SCAN+rVV10": -0.09}}], "states": {"about": "All of these are r²SCAN+rVV10's, unless a key names another method. An atom's number is its place in the cell, and a bonded neighbour is any atom within about 1.3 times the sum of the covalent radii, which at a saddle can be a mere contact. Energies count from the surface before the step, with any arriving gas far away. Stiff vibrations are the harmonic ones above 1300 cm⁻¹, of the atoms around the reacting bonds alone. Bader's charges are left out where their basins were doubtful, and on a slab with covalent bonds between like atoms, where their signs can mislead. Löwdin's are on another scale, and are too positive by the electrons that their orbitals miss, as their mean shows. Atoms' moments are Hirshfeld's. A slab's gap and edges are those of the whole thin slab at its k-points, surface states and underside included, so they aren't the material's own. Those points omit Γ, so they can overstate even the slab's gap, and serve only to compare states. Where a molecule has no bound empty level, its LUMO is a state of its box. The dipole is the whole cell's, and is positive where its positive end is on top.", "in_order": [{"state": "the surface before the step", "is": "a minimum", "energy_eV": 0.0, "lengths_Å": {"I159–H160": 3.84, "Ge10–H160": 1.53, "Si11–I159": 2.48}, "stiff_vibrations_per_cm": [2075, 2160, 2167], "bonded_neighbours_Å": {"Ge10": "H160 1.53, Si22 2.39, Si26 2.39, Si9 2.45", "Si11": "Si27 2.35, Si23 2.35, Si12 2.41, I159 2.48", "I159": "Si11 2.48", "H160": "Ge10 1.53"}, "loewdin_charges_e": {"Ge10": 0.03, "Si11": 0.18, "I159": -0.12, "H160": -0.01, "mean of all atoms": 0.04}, "gap_eV": {"r²SCAN+rVV10": 1.97, "HSE06-D3(BJ)": 2.42}, "band_edges_from_the_vacuum_eV": {"r²SCAN+rVV10": {"highest_filled": -5.46, "lowest_empty": -3.49}, "HSE06-D3(BJ)": {"highest_filled": -5.72, "lowest_empty": -3.29}}, "dipole_e_Å": 0.08}, {"state": "the path's start", "is": "a minimum", "energy_eV": 0.0, "lengths_Å": {"I159–H160": 3.85, "Ge10–H160": 1.53, "Si11–I159": 2.48}}, {"state": "the path's end", "is": "no minimum, but the point to which the atoms were dragged", "energy_eV": 3.18, "lengths_Å": {"I159–H160": 1.62, "Ge10–H160": 3.25, "Si11–I159": 4.86}}, {"state": "the surface after the step", "is": "a minimum", "stiff_vibrations_per_cm": [2159, 2161], "bonded_neighbours_Å": {"Ge10": "Si26 2.39, Si22 2.39, Si9 2.45", "Si11": "Si23 2.34, Si27 2.34, Si12 2.40"}, "loewdin_charges_e": {"Ge10": -0.05, "Si11": 0.03, "mean of all atoms": 0.04}, "moments_muB": {"cell": 0.0, "Si11": -0.6, "Ge10": 0.56}, "gap_eV": {"r²SCAN+rVV10": 1.03, "HSE06-D3(BJ)": 1.39}, "band_edges_from_the_vacuum_eV": {"r²SCAN+rVV10": {"highest_filled": -5.1, "lowest_empty": -4.06}, "HSE06-D3(BJ)": {"highest_filled": -5.27, "lowest_empty": -3.88}}, "dipole_e_Å": 0.19}, {"state": "the leaving gas", "is": "a molecule of HI", "lengths_Å": {"I159–H160": 1.61}, "stiff_vibrations_per_cm": [2318], "bonded_neighbours_Å": {"I159": "H160 1.61", "H160": "I159 1.61"}, "loewdin_charges_e": {"I159": -0.04, "H160": 0.11, "mean of all atoms": 0.04}, "homo_lumo_gap_eV": {"r²SCAN+rVV10": 5.61, "HSE06-D3(BJ)": 6.19}}]}, "structures": {"about": "Positions in Å of the reacting groups and the atoms that hold them, with the vacuum along +z. The slab is periodic in its plane, so two bonded atoms may be printed a cell apart. The minima and saddles are r²SCAN+rVV10's.", "the path's start": "Si9 0.68 7.69 15.00; Ge10 3.13 7.69 15.03; Si11 8.41 7.69 14.94; Si12 10.82 7.69 14.99; Si22 3.74 5.75 13.77; Si23 7.79 5.75 13.75; Si26 3.74 9.63 13.77; Si27 7.79 9.62 13.75; I159 7.45 7.69 17.22; H160 3.68 7.69 16.47", "the surface after the step": "Si9 0.66 7.69 14.99; Ge10 3.12 7.69 15.00; Si11 8.43 7.69 14.93; Si12 10.82 7.69 14.98; Si22 3.75 5.74 13.76; Si23 7.79 5.76 13.77; Si26 3.75 9.64 13.76; Si27 7.79 9.62 13.77"}, "notes_on_the_results": {"doubts": ["A further relaxation, which began with an unpaired electron on each lone dangling bond, lowered the surface after the step by 0.40 eV in r²SCAN+rVV10, and the values use that form. The way to it wasn't calculated, and any other state with two such bonds may be too high by about as much.", "The products apart have unpaired spins, which the path's end lacks, and the stretch on which those unpair wasn't calculated."]}, "run_times": ["relaxations with the learned potential PET-MAD and D3(BJ) (160 atoms): 23 s on 8 vCPUs (AMD EPYC).", "search for the step's paths with the learned potential PET-MAD and D3(BJ) (160 atoms): 391 s on 16 vCPUs (AMD EPYC).", "r²SCAN+rVV10 relaxation in our DFT code, with the learned potential PET-MAD choosing the steps, 6 runs (158 to 160 atoms): 48 to 370 s each on 16 vCPUs (AMD EPYC, Intel Xeon).", "r²SCAN+rVV10 single point in our DFT code, with a search for lower electronic states, 8 runs (158 to 160 atoms): 90 to 330 s each on 16 vCPUs (AMD EPYC).", "r²SCAN+rVV10 search for saddles and their ends in our DFT code, with the learned potential PET-MAD choosing the steps (160 atoms): 862 s on 16 vCPUs (AMD EPYC).", "r²SCAN+rVV10 relaxation of a molecule in our DFT code, with the learned potential PET-MAD choosing the steps (2 atoms): 9 s on 8 vCPUs (AMD EPYC).", "r²SCAN+rVV10 single point of a molecule in our DFT code, with a search for lower electronic states (2 atoms): 14 s on 8 vCPUs (AMD EPYC).", "rev-vdW-DF2 single point of a molecule in our DFT code, with a search for lower electronic states (2 atoms): 10 s on 8 vCPUs (AMD EPYC).", "RPBE single point of a molecule in our DFT code, with a search for lower electronic states (2 atoms): 8 s on 8 vCPUs (AMD EPYC).", "HSE06-D3(BJ) single point of a molecule in our DFT code, with a search for lower electronic states (2 atoms): 11 s on 8 vCPUs (AMD EPYC).", "rev-vdW-DF2 single point in our DFT code, with a search for lower electronic states, 2 runs (158 to 160 atoms): 61 to 130 s each on 16 vCPUs (AMD EPYC).", "RPBE single point in our DFT code, with a search for lower electronic states, 2 runs (158 to 160 atoms): 50 to 282 s each on 16 vCPUs (AMD EPYC, Intel Xeon).", "HSE06-D3(BJ) single point in our DFT code, with a search for lower electronic states (160 atoms): 24 s on one H200.", "HSE06-D3(BJ) single point in our DFT code, with a search for lower electronic states (158 atoms): 675 s on 16 vCPUs (AMD EPYC).", "r²SCAN+rVV10 force constants by finite differences in our DFT code, 2 runs (158 to 160 atoms): 654 to 6,820 s each on 16 vCPUs (AMD EPYC, Intel Xeon).", "r²SCAN+rVV10 force constants by finite differences in our DFT code (2 atoms): 22 s on 8 vCPUs (AMD EPYC)."]}